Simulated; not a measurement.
{"formula": "C9H5ClCrO3", "space_group": "P2_12_12_1", "property": "electric field gradients and quadrupole couplings", "method": {"name": "r²SCAN+rVV10", "program": "dft", "known_error": "In our tests on 74 crystals, 83 quadrupole couplings of various elements lay typically 10% from the measured ones, and within 25% four times in five, though small ones can be far off."}, "notes": ["The gradients are for atoms at rest. Vzz is the tensor's principal value of largest size. A coupling is the size of eQVzz/h, for the isotope's tabulated quadrupole moment Q (Stone, IAEA, INDC(NDS)-0833, 2021). A site's number counts its element's sites in the structure's order.", "Our tests had no ²H. Where water or a CH₃, NH₃ or NH₄ group turns, a measured coupling is an average, and can be far smaller.", "The remaining notes are on the crystal's structure and ground state.", "In a crystal of molecules, the gap in r²SCAN+rVV10 was typically 35 to 45% narrower than by G₀W₀ in our tests."], "values": {"sites": {"Cr": {"Vzz_1e21_V_per_m2": 3.48, "asymmetry": 0.03, "isotope": "53Cr", "quadrupole_coupling_size_MHz": 12.6, "highest_NQR_line_MHz": 6.32}, "H1": {"Vzz_1e21_V_per_m2": 2.84, "asymmetry": 0.04, "isotope": "2H", "quadrupole_coupling_size_MHz": 0.196, "highest_NQR_line_MHz": 0.149}, "H2": {"Vzz_1e21_V_per_m2": 2.84, "asymmetry": 0.04, "isotope": "2H", "quadrupole_coupling_size_MHz": 0.196, "highest_NQR_line_MHz": 0.149}, "H3": {"Vzz_1e21_V_per_m2": 2.91, "asymmetry": 0.06, "isotope": "2H", "quadrupole_coupling_size_MHz": 0.201, "highest_NQR_line_MHz": 0.154}, "H4": {"Vzz_1e21_V_per_m2": 2.83, "asymmetry": 0.07, "isotope": "2H", "quadrupole_coupling_size_MHz": 0.195, "highest_NQR_line_MHz": 0.15}, "H5": {"Vzz_1e21_V_per_m2": 2.9, "asymmetry": 0.07, "isotope": "2H", "quadrupole_coupling_size_MHz": 0.201, "highest_NQR_line_MHz": 0.154}, "C1": {"Vzz_1e21_V_per_m2": 3.27, "asymmetry": 0.19}, "C2": {"Vzz_1e21_V_per_m2": 3.25, "asymmetry": 0.2}, "C3": {"Vzz_1e21_V_per_m2": 2.64, "asymmetry": 0.15}, "C4": {"Vzz_1e21_V_per_m2": 2.49, "asymmetry": 0.5}, "C5": {"Vzz_1e21_V_per_m2": 2.5, "asymmetry": 0.46}, "C6": {"Vzz_1e21_V_per_m2": -3.39, "asymmetry": 0.4}, "C7": {"Vzz_1e21_V_per_m2": -6.31, "asymmetry": 0.07}, "C8": {"Vzz_1e21_V_per_m2": -6.26, "asymmetry": 0.07}, "C9": {"Vzz_1e21_V_per_m2": -6.31, "asymmetry": 0.04}, "O1": {"Vzz_1e21_V_per_m2": -0.67, "asymmetry": 0.46, "isotope": "17O", "quadrupole_coupling_size_MHz": 0.414, "highest_NQR_line_MHz": 0.12}, "O2": {"Vzz_1e21_V_per_m2": -0.7, "asymmetry": 0.18, "isotope": "17O", "quadrupole_coupling_size_MHz": 0.431, "highest_NQR_line_MHz": 0.128}, "O3": {"Vzz_1e21_V_per_m2": -0.66, "asymmetry": 0.29, "isotope": "17O", "quadrupole_coupling_size_MHz": 0.407, "highest_NQR_line_MHz": 0.12}, "Cl": {"Vzz_1e21_V_per_m2": 36.8, "asymmetry": 0.12, "Vzz_axis": "towards a neighbouring C", "isotope": "35Cl", "quadrupole_coupling_size_MHz": 72.7, "highest_NQR_line_MHz": 36.5}}}, "structure": {"cell": {"a": 7.022, "b": 10.532, "c": 11.928}, "sites": [["Cr", "4a", 0.1507, 0.026, 0.4344], ["H", "4a", 0.0115, 0.2637, 0.3261], ["H", "4a", 0.0266, 0.1128, 0.6619], ["H", "4a", 0.0963, 0.2885, 0.5282], ["H", "4a", 0.1361, 0.4155, 0.9044], ["H", "4a", 0.1546, 0.5692, 0.2399], ["C", "4a", 0.0167, 0.6049, 0.9249], ["C", "4a", 0.0249, 0.6902, 0.1142], ["C", "4a", 0.0224, 0.2046, 0.4997], ["C", "4a", 0.1089, 0.4932, 0.9612], ["C", "4a", 0.1195, 0.5803, 0.1525], ["C", "4a", 0.1594, 0.483, 0.0753], ["C", "4a", 0.1596, 0.9987, 0.0359], ["C", "4a", 0.174, 0.9172, 0.8345], ["C", "4a", 0.1967, 0.8683, 0.3791], ["O", "4a", 0.0389, 0.0123, 0.1011], ["O", "4a", 0.0614, 0.8821, 0.7702], ["O", "4a", 0.2283, 0.7693, 0.3411], ["Cl", "4a", 0.2257, 0.6525, 0.6221]], "relaxed_in": "r²SCAN+rVV10", "starting_structure": "a measured one from the Crystallography Open Database"}, "ground_state": {"method": "r²SCAN+rVV10", "program": "dft", "energy_above_hull_meV_per_atom": 403, "magnetic_order": "none"}, "notes_on_the_results": {"notes": ["Among the atoms of Cl, Vzz lies along 4 different directions.", "By Löwdin's projections, Cl's p orbital along the axis of Vzz holds 1.24 electrons, and the two across it 1.93 each on average. These counts move charge from anions to cations, so they compare only between sites with like neighbours, and to about 0.03 electron. In our tests such counts followed large changes of a gradient, but not always those of about 10%."]}, "run_times": {"this_property": ["r²SCAN+rVV10 single point with electric field gradients (76 atoms, 54 k-points): 69 s on 16 vCPUs (Intel Xeon).", "r²SCAN+rVV10 single point (76 atoms, 54 k-points): 52 s on 16 vCPUs (Intel Xeon).", "Together these used 32 vCPU-minutes."]}}